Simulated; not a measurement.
{"formula": "C24H16F4I2N2", "space_group": "P-1", "property": "relaxed structure and formation energy", "method": {"name": "r²SCAN+rVV10", "program": "dft", "known_error": "On molecular and organic crystals with hydrogen in our tests, none with a Hubbard U, it put 14 formation energies 0.1 eV per atom below their measured enthalpies, and made volumes 5% too small, on average. Its competing phases and elements may have used any of our builds. Put on one zero, their energies agreed within 0.13 meV per atom in nine of ten, but about one magnetic run in fifty ended in another state."}, "notes": ["The values with spin–orbit coupling rest on a further run, with no atom moved. All the others leave it out.", "The hull is built from a list of measured and predicted phases of these elements, in the same method. Most of those were relaxed by a learned potential and then loosely by DFT, which in a few left the potential's cell as it was.", "The formation energy leaves out zero-point energy, which matters with so much hydrogen.", "The cohesive energy is relative to free atoms, and not to free molecules.", "An organic compound can lie far above the hull and still keep, since its bonds change only over high barriers.", "The groups are judged by their atoms' distances, and leave out bonds to metals.", "A label such as C1 counts that element's sites, in the structure's order.", "The formation energy is relative to graphite, H₂ molecules, N₂ molecules, solid I₂ and F₂ molecules.", "Our list of phases has no other structure of this formula, so none was compared.", "In a crystal of molecules, the gap in r²SCAN+rVV10 was typically 35 to 45% narrower than by G₀W₀ in our tests."], "values": {"formation_energy_eV_per_atom": -0.136, "energy_above_hull_meV_per_atom": 302, "cohesive_energy_eV_per_atom": 5.1, "band_gap_eV": 3.55, "gap_is_direct": false, "least_direct_gap_eV": 3.58, "density_g_per_cm3": 2.09, "volume_Å3_per_atom": 10.96, "magnetic_order": "none", "formation_energy_with_spin_orbit_eV_per_atom": -0.136, "band_gap_with_spin_orbit_eV": 3.51, "least_direct_gap_with_spin_orbit_eV": 3.53, "covalent_groups_of_non_metals_per_formula_unit": {"C18H16N2": 1, "C6F4I2": 1}, "dimensions_of_bonding": 0, "is_polar": false, "nearest_neighbours_Å": {"C–H": 1.08, "C–N": 1.33, "C–F": 1.34, "C–C": 1.39, "C–I": 2.12}, "neighbours": {"C1 and C3": "1 H at 1.08 to 1.09 Å, 1 N at 1.33 Å and 1 C at 1.39 Å (N–C–C 123°)", "C2, C5 and C7": "1 H at 1.08 to 1.09 Å and 2 C at 1.39 to 1.40 Å (C–C–C 119 to 122°)", "C4, C9 and C12": "3 C at 1.39 to 1.50 Å", "C6 and C11": "1 F at 1.34 Å and 2 C at 1.39 Å", "C8": "2 C at 1.39 Å (117° apart) and 1 I at 2.12 Å", "C10": "3 H (2 at 1.09 and 1 at 1.10 Å) and 1 C at 1.50 Å", "H1, H2, H3, H4, H5, H6, H7 and H8": "1 C at 1.08 to 1.10 Å", "N": "2 C at 1.33 Å (118° apart)", "I": "1 C at 2.12 Å", "F1 and F2": "1 C at 1.34 Å"}, "lowest_mixture_of_other_formulas": [{"formula": "C", "share_of_atoms": 0.474}, {"formula": "NH4(HF)3F", "space_group": "R3c", "share_of_atoms": 0.25, "formation_energy_eV_per_atom": -1.365, "structure_is_from": "the Materials Project"}, {"formula": "CH4", "space_group": "I-43m", "share_of_atoms": 0.13, "formation_energy_eV_per_atom": -0.258, "structure_is_from": "the Materials Project"}, {"formula": "NH4I3", "space_group": "Pnma", "share_of_atoms": 0.083, "formation_energy_eV_per_atom": -0.387, "structure_is_from": "the Materials Project"}, {"formula": "NH4I", "space_group": "P4/nmm", "share_of_atoms": 0.062, "formation_energy_eV_per_atom": -0.499, "structure_is_from": "the Materials Project"}], "energy_above_that_mixture_meV_per_atom": 302}, "measured": ["Measured at 173 K: a = 6.899 Å, b = 9.007 Å, c = 10.535 Å, α = 67.04°, β = 74.81° and γ = 69.92° (Vulpe et al., CrystEngComm, 2021; COD 7242828). The relaxed volume is 6.0% smaller. In the measured cell, the relaxed fractional coordinates put every atom but H within 0.20 Å of its measured place, and every H within 0.34 Å. A measured place of H is often rough, above all where it was found with X-rays, which hardly see H and put it too near the atom that it is bonded to.", "Measured: volume 11.66 Å³/atom (173 K, diffraction)."], "structure": {"cell": {"a": 7.11, "b": 8.639, "c": 10.248, "alpha": 64.93, "beta": 75.26, "gamma": 68.28}, "sites": [["C", "2i", 0.0052, 0.3498, 0.3847], ["C", "2i", 0.1134, 0.7654, 0.5474], ["C", "2i", 0.1414, 0.5294, 0.8253], ["C", "2i", 0.2539, 0.7607, 0.6238], ["C", "2i", 0.2654, 0.64, 0.7668], ["C", "2i", 0.3274, 0.0321, 0.0939], ["C", "2i", 0.3617, 0.0036, 0.6207], ["C", "2i", 0.3691, 0.8914, 0.0487], ["C", "2i", 0.3825, 0.882, 0.5581], ["C", "2i", 0.4327, 0.2634, 0.6273], ["C", "2i", 0.456, 0.1378, 0.0468], ["C", "2i", 0.4756, 0.1236, 0.5646], ["H", "2i", 0.0949, 0.8589, 0.4369], ["H", "2i", 0.1163, 0.3484, 0.4412], ["H", "2i", 0.1482, 0.4335, 0.9359], ["H", "2i", 0.2489, 0.0078, 0.7145], ["H", "2i", 0.325, 0.2404, 0.7253], ["H", "2i", 0.3662, 0.3972, 0.5496], ["H", "2i", 0.3708, 0.6312, 0.8313], ["H", "2i", 0.4305, 0.7324, 0.3464], ["N", "2i", 0.0094, 0.533, 0.7514], ["I", "2i", 0.1913, 0.7123, 0.1348], ["F", "2i", 0.1628, 0.0665, 0.1881], ["F", "2i", 0.4055, 0.2721, 0.0947]], "relaxed_in": "r²SCAN+rVV10", "before_relaxation": {"source": "a measured one from the Crystallography Open Database", "space_group": "P-1", "cell": {"a": 6.899, "b": 9.007, "c": 10.535, "alpha": 67.04, "beta": 74.81, "gamma": 69.92}, "sites": [["C", "2i", 0.0116, 0.3552, 0.3692], ["C", "2i", 0.1058, 0.7602, 0.5607], ["C", "2i", 0.1548, 0.5378, 0.8201], ["C", "2i", 0.2561, 0.762, 0.6264], ["C", "2i", 0.2784, 0.6482, 0.7598], ["C", "2i", 0.3259, 0.0203, 0.0971], ["C", "2i", 0.3576, 0.0039, 0.6177], ["C", "2i", 0.3742, 0.8876, 0.0483], ["C", "2i", 0.381, 0.8817, 0.5603], ["C", "2i", 0.4258, 0.2588, 0.6228], ["C", "2i", 0.4492, 0.1287, 0.0503], ["C", "2i", 0.4706, 0.1235, 0.5613], ["H", "2i", 0.0839, 0.8362, 0.4697], ["H", "2i", 0.1143, 0.3548, 0.4143], ["H", "2i", 0.1726, 0.4604, 0.9112], ["H", "2i", 0.2595, 0.0059, 0.6997], ["H", "2i", 0.3184, 0.2421, 0.705], ["H", "2i", 0.3762, 0.3684, 0.5536], ["H", "2i", 0.3772, 0.6459, 0.809], ["H", "2i", 0.4464, 0.7457, 0.3499], ["N", "2i", 0.0128, 0.5343, 0.7577], ["I", "2i", 0.1979, 0.7125, 0.1282], ["F", "2i", 0.1572, 0.0448, 0.1929], ["F", "2i", 0.3923, 0.2562, 0.1014]]}}, "notes_on_the_results": {"notes": ["DFT reaches this structure both by itself and after a learned potential has taken the relaxation's first steps. No distortion of lower symmetry was looked for, except any that an order of spins or orbitals brings, so the crystal may be unstable against one.", "Its volume ends 6% smaller than in the measured structure from which it began. The calculation leaves out thermal and zero-point expansion.", "The strongest bonds, judged by their lengths, form separate C₁₈H₁₆N₂ and C₆I₂F₄ groups, and the shortest contact between those is H–H at 2.36 Å. That joins two of one kind of part, and not parts of different kinds. Between atoms other than H it is N–I at 2.68 Å.", "No moments survive from a start with parallel spins.", "The band gap is indirect, from Γ to the zone-boundary point k = (0, 0, 0.5). The least direct gap lies at the zone-boundary point k = (0, 0, 0.5). Here k is in the reciprocal axes of the conventional cell."]}, "run_times": {"relaxation_and_ground_state": ["The learned potential PET-MAD, first guess at the structure, which DFT may not use (48 atoms): 45 s on 4 vCPUs (AMD EPYC).", "r²SCAN+rVV10 single point, 3 runs (48 atoms): from 6 s (18 k-points) to 20 s (18 k-points, spin-polarised) on 16 vCPUs, summing to 44 s.", "r²SCAN+rVV10 relaxation, 5 runs (48 atoms): from 16 s (24 k-points, 2 steps) to 37 s (18 k-points, 17 steps) on 16 vCPUs, summing to 2.0 min.", "r²SCAN+rVV10 single point with band energies, 2 runs (48 atoms, 24 k-points): 13 s (bands at 15 k-points) and 31 s (bands at 92 k-points) on 16 vCPUs (Intel Xeon).", "r²SCAN+rVV10+SOC single point with band energies (48 atoms, 18 k-points, bands at 13 k-points): 34 s on 16 vCPUs (Intel Xeon).", "Together these used 68 vCPU-minutes."]}}